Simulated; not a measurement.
{"material": "amorphous SiO₂/largely crystalline HfO₂ with an oxide layer of 50% Ga and 50% Sn", "family": "dipole layers between amorphous silica and largely crystalline hafnia", "design": {"dopant": "Sn", "codopant": "Ga", "share": 50}, "added_cations_1e14_per_cm2": {"Ga": 3.63, "Sn": 3.63}, "method": "Learned potentials made this structure. NEP89 quenched the two films, and PET-MAD relaxed them, and then, with every mass set to 25 u, melted the middle of the stack at 5000 K, held it at 3200 K for 4.5 ps, cooled it to 1400 K in 9 ps and then to 100 K, and relaxed it. r²SCAN at 500 eV (PAW, Γ point, dipole correction) then relaxed it for up to 12 steps, towards 0.12 eV/Å. Atoms tagged 0 stayed where the potentials put them, and those tagged 2 moved as one body. The undoped stacks' and crystalline oxides' values were calculated beforehand in the DFT code, with the same PAW files. A threshold shift is the vacuum step of a blank, which is the same stack with a layer of HfO₂, less this stack's.", "check_against_measurements": "This method missed its check: for six elements, differences between mean shifts were 0.32 V off, where 0.25 was allowed and predicting no change gives 0.44. That supports a large change's direction, and not its size. The other quantities are unchecked. No measured shift was compared for Ga. No measured shift was compared for Sn.", "limits": "There is no silicon channel, gate metal or fixed charge, and the layer was put at the interface by hand. The potentials have no explicit long-range electrostatics. PET-MAD's energies favour large dipoles more than r²SCAN's do, so it probably exaggerates differences between layers. The slab's free faces can set its gap. The melt's height is fixed by an assumed volume for each oxide, which the added thickness mostly repeats.", "note": "This is one small glass. Its step scatters from glass to glass by 0.6 to 1.2 V, depending on the layer, so only the mean of many is a prediction. A state's shares are as the DFT code divides it among the atoms, and another division would give other shares.", "zero_of_the_shifts": "The blank only adds HfO₂ to HfO₂, which should shift nothing, yet its vacuum step lies 0.26 ± 0.05 V from that of the stack with no layer, for an unknown cause. So the zero of these shifts is unsure by about that much, and those from the blank were mostly more negative than the measured ones.", "threshold_shift_of_all_cells_V": {"mean": 0.035, "standard_error": 0.071, "cells": 122, "mean_from_the_stack_with_no_layer": 0.296}, "r2SCAN": {"vacuum_step_hafnia_less_silica_eV": -0.745, "slab_gap_eV": 2.818, "highest_filled_state_shares": {"O": 0.95, "Si": 0.0, "Hf": 0.05, "Sn": 0.0, "Ga": 0.0}, "lowest_empty_state_shares": {"O": 0.58, "Si": 0.05, "Hf": 0.05, "Sn": 0.29, "Ga": 0.04}, "threshold_shift_V": -0.748, "largest_force_left_eV_per_angstrom": 0.245, "dopants": {"Ga": {"effective_coordination_number": 4.18, "oxygen_bond_angstrom": 1.877, "share_of_its_oxygens_on_Si": 0.31, "share_of_its_oxygens_on_Hf": 0.69}, "Sn": {"effective_coordination_number": 4.66, "oxygen_bond_angstrom": 2.013, "share_of_its_oxygens_on_Si": 0.39, "share_of_its_oxygens_on_Hf": 0.61}}, "Si_O_Si_bridges": 41, "oxygens_on_one_Si": 14, "O_O_bonds": 0}, "HSE06_on_that_structure": {"vacuum_step_hafnia_less_silica_eV": -0.807, "slab_gap_eV": 3.86}, "structure_from_the_learned_potentials": {"cell_angstrom": [10.5, 10.5, 29.0], "elements": "O Si Si O O Si Si O O Si O O Si O O O O O Si O O O O O O O O O Si O O Si O O O Si Si O O O Si O O O Si O O Si O O Si Si Si O Si O O O O Si O O Si Si Si O Si Si O O O O Hf Hf O Hf Hf O O O Hf Hf O O O O O O O O O O Hf O O O Hf Hf Hf O O O O O O Hf O Hf O O O O O O O O O Hf Hf Hf O O O Hf O O O Hf O O Hf Hf Hf O O Hf O O Hf O O Hf O Hf O Sn O O O Ga Ga Sn O O O Sn O O O Ga Sn O O O O Ga", "tags": "1000101111101001001100001010101011101111000010000101110001101010001001101211121122121222121222211212211122211212112222212111111212112122221111221111111111111111111111", "positions_angstrom": [[10.368, 0.155, 9.942], [2.773, 7.508, 6.171], [5.548, 6.995, 6.975], [3.584, 1.217, 7.916], [2.867, 1.91, 10.657], [3.217, 6.475, 8.681], [9.758, 5.578, 10.64], [4.7, 2.997, 12.704], [4.216, 10.277, 10.35], [4.738, 9.828, 11.862], [7.752, 2.664, 9.201], [2.497, 7.604, 7.77], [4.607, 3.109, 17.015], [8.548, 8.969, 6.013], [0.393, 4.509, 6.75], [1.012, 10.018, 12.357], [6.854, 7.806, 7.487], [10.115, 5.268, 9.113], [3.92, 1.222, 9.574], [6.283, 10.18, 12.114], [9.142, 8.653, 8.583], [6.147, 5.694, 6.214], [2.276, 0.732, 5.784], [8.913, 0.657, 7.55], [9.079, 4.3, 11.458], [10.33, 0.14, 5.406], [0.119, 1.939, 11.776], [8.212, 4.478, 7.457], [10.404, 0.348, 11.56], [4.796, 1.503, 5.634], [8.314, 6.419, 10.789], [2.027, 4.667, 6.703], [3.948, 5.828, 13.381], [8.91, 10.455, 12.124], [5.241, 2.121, 9.875], [0.05, 9.358, 9.004], [6.243, 3.261, 9.383], [4.475, 1.575, 17.59], [3.845, 3.135, 15.555], [4.676, 8.187, 12.092], [6.69, 4.342, 6.914], [7.545, 0.778, 5.29], [4.416, 7.71, 6.019], [2.776, 3.269, 6.294], [7.52, 0.558, 11.559], [5.593, 3.934, 8.056], [2.401, 5.958, 5.736], [9.656, 5.201, 7.565], [9.346, 6.672, 6.954], [7.3, 2.098, 12.028], [8.824, 0.057, 6.018], [3.308, 3.029, 11.769], [1.605, 7.34, 11.017], [0.835, 8.332, 10.012], [1.202, 10.078, 6.111], [2.55, 5.073, 8.192], [4.798, 6.534, 8.335], [0.542, 6.161, 11.388], [2.912, 6.832, 10.217], [6.364, 1.635, 6.047], [6.427, 4.522, 10.4], [6.475, 1.238, 7.629], [7.62, 5.049, 11.382], [3.366, 1.736, 6.4], [7.773, 1.135, 8.612], [0.888, 9.844, 7.702], [3.686, 7.433, 13.149], [8.456, 7.984, 7.279], [6.737, 3.186, 5.802], [4.125, 4.404, 17.831], [7.534, 0.264, 9.936], [1.851, 8.677, 5.518], [2.754, 5.78, 18.547], [4.523, 2.135, 23.284], [5.727, 6.457, 16.248], [9.177, 4.0, 16.039], [1.035, 8.49, 19.48], [2.772, 0.986, 23.708], [1.511, 1.802, 18.342], [5.936, 9.909, 15.861], [2.77, 10.052, 22.181], [6.275, 10.051, 22.179], [2.584, 4.516, 20.086], [4.522, 3.388, 21.703], [6.183, 1.689, 15.012], [6.274, 8.678, 23.649], [9.773, 8.677, 23.661], [8.033, 8.64, 21.698], [8.845, 2.008, 16.975], [2.77, 6.239, 23.71], [6.2, 9.382, 19.984], [4.522, 0.663, 21.894], [9.77, 4.797, 22.185], [8.022, 5.916, 21.89], [6.273, 0.986, 23.708], [2.629, 7.291, 20.014], [9.963, 0.681, 18.287], [4.522, 7.385, 23.281], [4.384, 8.405, 19.664], [1.014, 8.639, 21.698], [8.025, 3.39, 21.701], [0.85, 0.892, 14.746], [8.208, 10.093, 17.888], [3.615, 4.412, 10.97], [1.021, 0.666, 21.892], [2.769, 4.798, 22.188], [4.521, 5.913, 21.895], [2.821, 0.305, 17.774], [9.858, 5.969, 16.47], [6.274, 3.427, 23.656], [9.004, 2.626, 14.33], [8.024, 0.666, 21.889], [3.162, 0.125, 15.722], [2.839, 9.908, 19.822], [1.021, 3.388, 21.705], [2.768, 8.678, 23.649], [6.272, 6.238, 23.708], [8.024, 2.133, 23.283], [6.272, 4.799, 22.185], [7.985, 3.311, 19.63], [4.523, 8.638, 21.698], [0.961, 9.853, 17.858], [4.046, 9.059, 17.734], [6.225, 5.48, 18.019], [0.645, 3.91, 14.985], [9.849, 9.875, 19.964], [9.765, 4.604, 20.085], [8.024, 7.385, 23.281], [2.198, 7.716, 12.513], [9.768, 3.425, 23.659], [1.827, 9.792, 14.202], [6.949, 1.196, 17.189], [1.019, 7.386, 23.282], [7.019, 1.699, 19.059], [9.769, 6.234, 23.71], [9.772, 10.047, 22.183], [9.772, 0.982, 23.71], [1.02, 5.914, 21.894], [8.037, 8.67, 19.429], [1.489, 7.289, 17.864], [4.68, 6.647, 18.763], [0.962, 3.336, 19.608], [2.772, 3.428, 23.66], [1.021, 2.132, 23.287], [8.335, 4.571, 17.948], [7.092, 2.996, 13.806], [2.195, 3.307, 13.006], [6.485, 4.64, 19.932], [9.76, 2.103, 19.652], [0.884, 6.964, 16.142], [9.784, 5.768, 18.448], [2.62, 4.431, 14.741], [9.8, 7.386, 19.338], [7.292, 7.126, 18.524], [2.471, 5.937, 15.959], [0.337, 2.405, 13.651], [3.929, 0.024, 13.138], [0.909, 4.692, 18.147], [6.732, 4.988, 12.748], [4.766, 0.502, 14.808], [4.981, 8.206, 16.19], [6.214, 3.336, 17.114], [7.552, 4.436, 15.134], [3.721, 8.212, 14.571], [0.856, 8.399, 15.083], [4.965, 4.794, 12.146]]}, "structure_after_r2SCAN": {"cell_angstrom": [10.5, 10.5, 29.0], "elements": "O Si Si O O Si Si O O Si O O Si O O O O O Si O O O O O O O O O Si O O Si O O O Si Si O O O Si O O O Si O O Si O O Si Si Si O Si O O O O Si O O Si Si Si O Si Si O O O O Hf Hf O Hf Hf O O O Hf Hf O O O O O O O O O O Hf O O O Hf Hf Hf O O O O O O Hf O Hf O O O O O O O O O Hf Hf Hf O O O Hf O O O Hf O O Hf Hf Hf O O Hf O O Hf O O Hf O Hf O Sn O O O Ga Ga Sn O O O Sn O O O Ga Sn O O O O Ga", "tags": "1000101111101001001100001010101011101111000010000101110001101010001001101211121122121222121222211212211122211212112222212111111212112122221111221111111111111111111111", "positions_angstrom": [[10.303, 0.231, 9.803], [2.773, 7.508, 6.171], [5.548, 6.995, 6.975], [3.584, 1.217, 7.916], [2.881, 1.983, 10.621], [3.217, 6.475, 8.681], [9.616, 5.694, 10.582], [4.697, 3.311, 12.641], [4.184, 10.274, 10.252], [4.665, 9.774, 11.755], [7.761, 2.644, 9.226], [2.497, 7.604, 7.77], [4.044, 3.252, 16.735], [8.548, 8.969, 6.013], [0.393, 4.509, 6.75], [1.033, 10.35, 12.134], [6.854, 7.806, 7.487], [10.115, 5.268, 9.113], [3.916, 1.25, 9.554], [6.263, 9.86, 11.962], [9.142, 8.653, 8.583], [6.147, 5.694, 6.214], [2.276, 0.732, 5.784], [8.913, 0.657, 7.55], [8.775, 4.696, 11.608], [10.33, 0.14, 5.406], [-0.23, 2.113, 11.558], [8.212, 4.478, 7.457], [10.287, 0.5, 11.388], [4.796, 1.503, 5.634], [8.247, 6.631, 10.378], [2.027, 4.667, 6.703], [3.525, 5.949, 13.314], [8.883, 10.401, 12.007], [5.233, 2.136, 9.858], [0.05, 9.358, 9.004], [6.255, 3.272, 9.404], [3.935, 1.744, 17.35], [3.266, 3.26, 15.315], [4.411, 8.186, 12.073], [6.69, 4.342, 6.914], [7.545, 0.778, 5.29], [4.416, 7.71, 6.019], [2.776, 3.269, 6.294], [7.429, 0.339, 11.449], [5.593, 3.934, 8.056], [2.401, 5.958, 5.736], [9.656, 5.201, 7.565], [9.346, 6.672, 6.954], [7.041, 1.843, 11.875], [8.824, 0.057, 6.018], [3.252, 3.17, 11.68], [1.521, 7.354, 10.994], [0.806, 8.388, 10.021], [1.202, 10.078, 6.111], [2.55, 5.073, 8.192], [4.798, 6.534, 8.335], [0.425, 6.21, 11.353], [2.841, 6.86, 10.208], [6.364, 1.635, 6.047], [6.396, 4.511, 10.428], [6.475, 1.238, 7.629], [7.374, 5.538, 11.244], [3.366, 1.736, 6.4], [7.773, 1.135, 8.612], [0.888, 9.844, 7.702], [3.401, 7.586, 13.19], [8.456, 7.984, 7.279], [6.737, 3.186, 5.802], [3.58, 4.564, 17.541], [7.483, 0.148, 9.83], [1.851, 8.677, 5.518], [2.103, 5.961, 18.07], [3.881, 2.347, 22.853], [5.206, 6.389, 15.726], [8.548, 4.176, 15.594], [0.355, 8.666, 19.066], [2.13, 1.198, 23.277], [0.912, 1.987, 17.989], [5.54, 9.951, 15.834], [2.128, 10.264, 21.749], [5.633, 10.263, 21.748], [1.933, 4.734, 19.634], [3.88, 3.6, 21.271], [5.72, 1.669, 14.86], [5.633, 8.89, 23.218], [9.131, 8.889, 23.229], [7.391, 8.852, 21.266], [8.232, 2.28, 16.704], [2.128, 6.451, 23.278], [5.548, 9.593, 19.558], [3.881, 0.875, 21.462], [9.128, 5.009, 21.754], [7.38, 6.128, 21.458], [5.631, 1.198, 23.276], [2.0, 7.462, 19.541], [9.422, 0.911, 17.917], [3.88, 7.597, 22.85], [3.71, 8.596, 19.271], [0.372, 8.851, 21.266], [7.383, 3.602, 21.269], [0.325, 0.96, 14.553], [7.673, 10.326, 17.535], [3.551, 4.535, 10.871], [0.379, 0.878, 21.46], [2.127, 5.01, 21.756], [3.879, 6.125, 21.463], [2.257, 0.496, 17.443], [9.226, 6.115, 15.953], [5.632, 3.639, 23.224], [8.565, 2.659, 14.084], [7.382, 0.878, 21.458], [2.696, 0.362, 15.414], [2.195, 10.077, 19.458], [0.379, 3.6, 21.274], [2.126, 8.89, 23.218], [5.63, 6.45, 23.276], [7.382, 2.345, 22.851], [5.63, 5.011, 21.753], [7.393, 3.526, 19.212], [3.881, 8.85, 21.266], [0.396, 10.032, 17.471], [3.466, 9.317, 17.387], [5.6, 5.571, 17.558], [0.184, 4.108, 14.595], [9.242, 10.062, 19.547], [9.147, 4.826, 19.635], [7.382, 7.597, 22.849], [1.948, 7.882, 12.482], [9.126, 3.637, 23.227], [1.437, 9.922, 14.035], [6.363, 1.319, 16.943], [0.377, 7.598, 22.85], [6.384, 1.912, 18.791], [9.127, 6.446, 23.278], [9.13, 10.259, 21.751], [9.13, 1.194, 23.279], [0.378, 6.126, 21.462], [7.366, 8.898, 18.982], [0.687, 7.4, 17.488], [3.995, 6.944, 18.064], [0.335, 3.54, 19.201], [2.13, 3.64, 23.229], [0.379, 2.344, 22.856], [7.68, 4.859, 17.49], [6.592, 2.803, 13.519], [2.038, 3.359, 12.805], [5.899, 4.915, 19.503], [9.148, 2.303, 19.293], [0.264, 7.085, 15.709], [9.203, 5.969, 17.969], [2.183, 4.618, 14.448], [9.036, 7.573, 18.887], [6.427, 7.593, 17.804], [1.889, 6.09, 15.694], [-0.069, 2.504, 13.448], [3.896, 0.13, 12.916], [0.252, 4.821, 17.668], [6.319, 6.065, 12.309], [4.396, 0.374, 14.675], [4.749, 8.185, 16.276], [5.649, 3.522, 16.758], [6.96, 4.483, 14.505], [3.416, 8.412, 14.569], [0.322, 8.529, 14.69], [4.768, 5.191, 12.07]]}, "run_times": ["melt and quench of 2 cells with the learned potential PET-MAD, 64 runs (166 atoms): 2,485 to 5,979 s each on 4 vCPUs (AMD EPYC, Intel Xeon).", "r²SCAN relaxation, 128 runs (166 atoms): 150 to 1,558 s each on 16 vCPUs (AMD EPYC, Intel Xeon).", "HSE06 single point, 4 runs (166 atoms): 434 to 637 s each on 16 vCPUs (AMD EPYC)."]}